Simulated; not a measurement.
{"material": "Rh₂Si on ZnS(110)", "family": "semiconductors under one contact", "design": {"semiconductor": "ZnS", "face": "(110)", "contact": "Rh2Si"}, "name": "Rh₂Si on ZnS(110)", "semiconductor": "ZnS", "semiconductor_face": "(110)", "contact": "Rh2Si", "contact_structure": "Co₂Si type", "contact_space_group": "Pnma", "spin": "none, so any magnetic order is left out", "terminating_element": null, "segregated_element": null, "method": "Periodic cells of alternating semiconductor and contact, each with two interfaces and its own orientation of the contact, which takes the strain. The learned potential PET-MAD chose each cell's endings and arrangement. Our DFT code then relaxed all but the semiconductor's middle in r²SCAN (PAW, 480 eV). A barrier joins r²SCAN's Fermi level to the bulk's HSE06 band edges through the electrostatic potential in that middle, with spin–orbit coupling in the valence edge. It and the interface energy are means of the cell's two interfaces. The interface energy is against the bulk semiconductor and the strained contact, whose strain energy is the learned potential's, at the chemical potentials given, which are in the middle of any range that is left free, and against the pure element for any added atoms. That with no reservoir has each cell at the potentials that favour it least, of those that the two crystals allow. A relaxation has settled once its forces are under 0.12 eV/Å and the next step promises under 0.03 eV, or once they are under 0.35 eV/Å and two steps have gained under 0.03 eV.", "check_against_measurements": {"summary": "The calculated electron barriers were compared with 84 published values, for cleanly laid metals and a few silicides on 16 semiconductors, and their difference between two semiconductors under one contact was 0.42 eV off (root mean square), or 0.38 eV without two partly finished cases. Diamond, SiC, GaN and ZnO were then set aside, as their barriers had been 0.6 to 1.2 eV off in separate checks of changing the contact, and on the other eleven it was 0.30 eV off, against 0.58 eV for predicting none, with barriers that were 0.16 eV too low on average, and nearly 0.4 eV on ZnS, ZnTe and CdTe. The difference between two contacts on one III–V crystal was worse than predicting none, and so was that between two nitrides or other such compounds on Si or Ge. On Ge, counting a later comparison, six of the seven contacts that were calculated under 0.35 eV measure 0.49 to 0.60. The ordered alloys, InAs, GaSb, AlSb, AlP, BP, BAs, BeTe, CdSe, the polar faces of CdS, compound contacts on any of these but Si and Ge, hole barriers, interface energies and the effect of changing the face are unchecked.", "properties": {"electron barrier": {"bar": "missed, with an error in a change of 0.42 eV, against a bar of 0.40 and 1.50 for predicting no change, once two partly finished cases are counted", "least_change_taken_as_resolved": "0.45 eV"}}, "failed": {"a barrier's change between two contacts on one III–V crystal": "an error in a change of 0.22 eV, against a bar of 0.40 and 0.17 for predicting no change", "a barrier's change between two nitrides or other such compounds on Si or Ge": "an error in a change of 0.36 eV, against a bar of 0.40 and 0.26 for predicting no change"}}, "notes": ["every interface is clean and at 0 K; the search lets the outer 3 to 4 Å of each crystal mix, which for a reactive metal can take up most or all of the contact, as that may be only 11 Å thick", "the search is short and can miss the lowest arrangement, and the barriers have no image lowering or band bending", "the k-mesh is shifted to leave out the zone's centre, so states at a band's very edge aren't sampled; a negative barrier means that the Fermi level lies in the band, and its size is rough", "VASP supplied the band edges' small steps from the k-mesh to the true extrema, and the spin–orbit shift"], "electron_barrier_eV": 1.35, "hole_barrier_eV": 2.0, "hse06_band_gap_eV": 3.36, "interface_energy_J_per_m2": 1.32, "interface_energy_with_no_reservoir_J_per_m2": 1.89, "values_are": "means over the cells", "cells_without_a_result": 0, "barrier_standard_error_eV": 0.36, "barrier_standard_error_is": "from these cells' scatter", "chemical_potentials_against_the_elements_eV": {"Zn": -0.98, "S": -0.98, "Rh": -0.56, "Si": -1.12}, "cells": [{"contact_face": "(001)", "contact_strains_percent": [-1.2, -2.9], "area_angstrom2": 41.1, "formula": "Rh28S26Si16Zn26", "electron_barrier_eV": 0.99, "hole_barrier_eV": 2.37, "interface_energy_J_per_m2": 1.11, "k_mesh": [4, 4, 1], "largest_force_eV_per_angstrom": 0.06, "relaxation_settled": true, "thickest_mixed_layer_angstrom": 0.0, "contact_atoms": 44, "contact_atoms_over_3.6_angstrom_from_the_semiconductors": 28, "structure_from_the_learned_potential": {"lattice_angstrom": [[3.81, 5.388, 0.0], [-3.81, 5.388, 0.0], [-0.015, -2.716, 39.0]], "species": ["Rh", "Rh", "Rh", "Rh", "Si", "Si", "Rh", "Rh", "Rh", "Rh", "Si", "Si", "Zn", "Zn", "S", "S", "S", "S", "Zn", "Zn", "Zn", "Zn", "S", "S", "S", "S", "Zn", "Zn", "S", "S", "Zn", "Zn", "S", "S", "Zn", "Zn", "S", "S", "Zn", "Zn", "S", "S", "Zn", "Zn", "S", "S", "Zn", "Zn", "S", "S", "Zn", "Zn", "S", "S", "Zn", "Zn", "Zn", "Zn", "S", "S", "S", "S", "Zn", "Zn", "Si", "Si", "Rh", "Rh", "Rh", "Rh", "Si", "Si", "Rh", "Rh", "Rh", "Rh", "Si", "Si", "Rh", "Rh", "Rh", "Rh", "Si", "Si", "Rh", "Rh", "Rh", "Rh", "Si", "Si", "Rh", "Rh", "Rh", "Rh", "Si", "Si"], "cartesian_positions_angstrom": [[0.004, 7.225, -16.105], [0.014, 1.836, -16.106], [0.001, 4.525, -15.324], [0.016, 9.913, -15.324], [-1.896, 3.192, -14.712], [1.914, 3.207, -14.703], [1.914, 6.216, -14.356], [-1.896, 6.23, -14.319], [-0.007, 2.562, -13.317], [0.02, 7.951, -13.316], [0.022, 5.58, -13.165], [-0.006, 0.192, -13.165], [-1.898, 7.432, -11.758], [1.916, 7.933, -11.601], [-0.015, 9.565, -11.476], [0.042, 4.176, -11.477], [1.906, 6.784, -9.557], [-1.904, 6.721, -9.548], [-0.021, 10.808, -9.467], [0.023, 5.421, -9.467], [-1.904, 8.089, -7.642], [1.906, 8.1, -7.628], [0.009, 4.042, -7.62], [-0.007, 9.43, -7.62], [-1.904, 6.74, -5.737], [1.906, 6.743, -5.732], [-3.81, 5.391, -5.701], [0.003, 5.391, -5.701], [0.0, 9.429, -3.81], [0.0, 4.041, -3.81], [1.905, 2.694, -3.81], [1.905, 8.082, -3.81], [-1.905, 6.735, -1.905], [1.905, 6.735, -1.905], [0.0, 0.0, -1.905], [0.0, 5.388, -1.905], [0.0, 9.429, 0.0], [0.0, 4.041, 0.0], [-1.905, 8.082, 0.0], [-1.905, 2.694, 0.0], [-1.905, 6.735, 1.905], [1.905, 6.735, 1.905], [-3.81, 5.388, 1.905], [0.0, 5.388, 1.905], [0.0, 9.429, 3.81], [0.0, 4.041, 3.81], [1.905, 2.694, 3.81], [-1.905, 2.694, 3.81], [-1.906, 6.735, 5.733], [1.905, 6.739, 5.728], [-3.812, 5.388, 5.703], [0.002, 5.388, 5.704], [0.008, 4.034, 7.618], [-0.01, 9.423, 7.618], [1.904, 8.093, 7.626], [-1.906, 8.08, 7.641], [0.026, 5.41, 9.466], [-0.024, 10.799, 9.466], [-1.904, 6.706, 9.543], [1.904, 6.778, 9.553], [0.034, 4.158, 11.471], [-0.035, 9.546, 11.47], [1.904, 7.945, 11.585], [-1.907, 7.378, 11.762], [0.013, 5.559, 13.162], [-0.017, 0.171, 13.161], [0.015, 7.933, 13.307], [-0.018, 2.545, 13.308], [-1.907, 6.212, 14.312], [1.903, 6.195, 14.352], [1.905, 3.19, 14.695], [-1.906, 3.171, 14.708], [-0.011, 4.505, 15.321], [0.006, 9.893, 15.32], [0.003, 1.816, 16.1], [-0.007, 7.204, 16.101], [-1.907, 5.887, 16.79], [1.902, 5.892, 16.8], [-1.907, 3.519, 17.105], [1.903, 3.526, 17.1], [-0.005, 5.275, 18.131], [-0.002, 10.663, 18.131], [0.001, 2.895, 18.425], [-0.004, 8.283, 18.425], [-1.907, 6.959, 19.107], [1.903, 6.959, 19.108], [-1.908, 4.265, 19.89], [1.902, 4.265, 19.887], [-0.006, 5.59, 20.571], [-0.003, 0.202, 20.571], [-0.004, 2.58, 20.864], [-0.002, 7.968, 20.864], [-1.91, 6.22, 21.896], [1.9, 6.213, 21.892], [-1.908, 3.194, 22.204], [1.901, 3.2, 22.196]]}, "structure_relaxed_in_r2scan": {"lattice_angstrom": [[3.81, 5.388, 0.0], [-3.81, 5.388, 0.0], [-0.01, -2.719, 39.019]], "species": ["Rh", "Rh", "Rh", "Rh", "Si", "Si", "Rh", "Rh", "Rh", "Rh", "Si", "Si", "Zn", "Zn", "S", "S", "S", "S", "Zn", "Zn", "Zn", "Zn", "S", "S", "S", "S", "Zn", "Zn", "S", "S", "Zn", "Zn", "S", "S", "Zn", "Zn", "S", "S", "Zn", "Zn", "S", "S", "Zn", "Zn", "S", "S", "Zn", "Zn", "S", "S", "Zn", "Zn", "S", "S", "Zn", "Zn", "Zn", "Zn", "S", "S", "S", "S", "Zn", "Zn", "Si", "Si", "Rh", "Rh", "Rh", "Rh", "Si", "Si", "Rh", "Rh", "Rh", "Rh", "Si", "Si", "Rh", "Rh", "Rh", "Rh", "Si", "Si", "Rh", "Rh", "Rh", "Rh", "Si", "Si", "Rh", "Rh", "Rh", "Rh", "Si", "Si"], "cartesian_positions_angstrom": [[0.0, 7.215, -16.057], [0.017, 1.827, -16.056], [0.007, 4.527, -15.298], [0.01, 9.915, -15.298], [-1.896, 3.18, -14.722], [1.913, 3.171, -14.733], [1.913, 6.2, -14.321], [-1.897, 6.194, -14.285], [-0.002, 2.561, -13.298], [0.018, 7.95, -13.298], [0.026, 5.577, -13.142], [-0.01, 0.189, -13.142], [-1.897, 7.345, -11.795], [1.914, 7.902, -11.628], [-0.017, 9.578, -11.463], [0.04, 4.19, -11.463], [1.909, 6.79, -9.55], [-1.901, 6.736, -9.544], [-0.015, 10.811, -9.472], [0.022, 5.423, -9.473], [-1.903, 8.097, -7.651], [1.907, 8.102, -7.638], [0.008, 4.051, -7.609], [-0.003, 9.439, -7.609], [-1.904, 6.748, -5.73], [1.906, 6.75, -5.723], [-3.81, 5.399, -5.709], [0.002, 5.399, -5.709], [0.0, 9.429, -3.81], [0.0, 4.041, -3.81], [1.905, 2.694, -3.81], [1.905, 8.082, -3.81], [-1.905, 6.735, -1.905], [1.905, 6.735, -1.905], [0.0, 0.0, -1.905], [0.0, 5.388, -1.905], [0.0, 9.429, 0.0], [0.0, 4.041, 0.0], [-1.905, 8.082, 0.0], [-1.905, 2.694, 0.0], [-1.905, 6.735, 1.905], [1.905, 6.735, 1.905], [-3.81, 5.388, 1.905], [0.0, 5.388, 1.905], [0.0, 9.429, 3.81], [0.0, 4.041, 3.81], [1.905, 2.694, 3.81], [-1.905, 2.694, 3.81], [-1.905, 6.744, 5.728], [1.905, 6.746, 5.721], [-3.811, 5.396, 5.709], [0.001, 5.396, 5.709], [0.006, 4.043, 7.605], [-0.006, 9.431, 7.605], [1.905, 8.095, 7.636], [-1.905, 8.09, 7.649], [0.02, 5.414, 9.468], [-0.018, 10.802, 9.468], [-1.904, 6.724, 9.538], [1.906, 6.782, 9.546], [0.032, 4.172, 11.454], [-0.033, 9.56, 11.454], [1.904, 7.911, 11.616], [-1.906, 7.307, 11.793], [0.018, 5.557, 13.135], [-0.02, 0.169, 13.135], [0.008, 7.931, 13.29], [-0.009, 2.543, 13.29], [-1.906, 6.172, 14.276], [1.904, 6.182, 14.313], [1.904, 3.149, 14.728], [-1.906, 3.163, 14.708], [-0.002, 4.507, 15.29], [-0.0, 9.895, 15.29], [0.009, 1.806, 16.047], [-0.011, 7.194, 16.047], [-1.906, 5.889, 16.798], [1.904, 5.896, 16.794], [-1.906, 3.512, 17.089], [1.904, 3.522, 17.099], [-0.0, 5.288, 18.12], [-0.001, 10.676, 18.12], [-0.001, 2.896, 18.411], [-0.001, 8.284, 18.411], [-1.906, 6.974, 19.116], [1.904, 6.972, 19.116], [-1.906, 4.279, 19.889], [1.904, 4.28, 19.894], [-0.002, 5.589, 20.596], [-0.0, 0.201, 20.596], [-0.003, 2.593, 20.887], [-0.0, 7.981, 20.887], [-1.906, 6.213, 21.91], [1.904, 6.204, 21.918], [-1.906, 3.194, 22.212], [1.904, 3.198, 22.214]]}}, {"contact_face": "(001)", "contact_strains_percent": [-1.2, -2.9], "area_angstrom2": 61.6, "formula": "Rh52S40Si29Zn38", "electron_barrier_eV": 1.72, "hole_barrier_eV": 1.64, "interface_energy_J_per_m2": 1.54, "rough_electron_barriers_at_the_semiconductors_upper_and_lower_faces_from_the_field_in_its_middle_eV": [1.8, 1.63], "k_mesh": [4, 4, 1], "largest_force_eV_per_angstrom": 0.073, "relaxation_settled": true, "thickest_mixed_layer_angstrom": 0.0, "contact_atoms": 81, "contact_atoms_over_3.6_angstrom_from_the_semiconductors": 60, "structure_from_the_learned_potential": {"lattice_angstrom": [[3.81, 5.388, 0.0], [-7.62, 5.388, 0.0], [2.482, -0.579, 42.6]], "species": ["Rh", "Rh", "Rh", "Rh", "Rh", "Rh", "Si", "Si", "Si", "Rh", "Rh", "Rh", "Rh", "Si", "S", "Si", "Zn", "S", "Zn", "Zn", "S", "S", "Zn", "S", "S", "S", "Zn", "Zn", "Zn", "Zn", "Zn", "S", "S", "S", "S", "S", "S", "Zn", "Zn", "Zn", "S", "S", "S", "Zn", "Zn", "Zn", "S", "S", "S", "Zn", "Zn", "Zn", "S", "S", "S", "Zn", "Zn", "Zn", "S", "S", "S", "Zn", "Zn", "Zn", "S", "S", "S", "Zn", "Zn", "Zn", "S", "S", "S", "Zn", "Zn", "Zn", "S", "S", "S", "Zn", "Zn", "Zn", "Zn", "Zn", "Zn", "S", "S", "S", "Zn", "S", "S", "S", "Zn", "Si", "Si", "Rh", "Rh", "Rh", "Si", "Rh", "Rh", "Rh", "Si", "Si", "Si", "Rh", "Rh", "Rh", "Rh", "Rh", "Rh", "Si", "Si", "Si", "Rh", "Rh", "Rh", "Rh", "Rh", "Rh", "Si", "Si", "Si", "Rh", "Rh", "Rh", "Rh", "Rh", "Rh", "Si", "Si", "Si", "Rh", "Rh", "Rh", "Rh", "Rh", "Rh", "Si", "Si", "Si", "Rh", "Rh", "Rh", "Rh", "Rh", "Rh", "Si", "Si", "Si", "Rh", "Rh", "Rh", "Rh", "Rh", "Rh", "Si", "Si", "Si"], "cartesian_positions_angstrom": [[-2.728, 8.752, -15.901], [-0.143, 1.496, -15.91], [-1.499, 5.161, -15.899], [1.093, 6.009, -15.367], [-5.314, 7.881, -15.157], [-4.069, 4.223, -15.137], [0.36, 3.721, -14.676], [-6.074, 5.475, -14.609], [-0.848, 7.404, -14.562], [-1.799, 2.927, -14.197], [-3.036, 6.664, -14.043], [3.25, 4.8, -13.967], [-0.57, 5.322, -13.22], [1.659, 6.261, -13.151], [-5.182, 6.847, -13.105], [-2.95, 4.605, -13.109], [-2.02, 7.758, -11.849], [-3.735, 9.477, -11.688], [-1.842, 2.619, -11.398], [-5.656, 8.273, -11.257], [-3.886, 3.898, -11.28], [-0.025, 4.064, -11.271], [-3.768, 10.739, -9.69], [-1.932, 6.774, -9.633], [-5.712, 6.76, -9.502], [1.93, 6.685, -9.502], [-3.804, 5.429, -9.474], [-0.042, 5.438, -9.431], [-1.921, 8.088, -7.682], [-1.89, 2.683, -7.614], [-5.71, 8.103, -7.594], [-3.805, 9.453, -7.698], [-3.803, 4.029, -7.616], [-0.007, 4.049, -7.575], [-1.912, 6.757, -5.745], [-5.712, 6.734, -5.71], [-1.9, 1.342, -5.709], [-3.804, 5.386, -5.715], [-7.614, 5.372, -5.745], [-0.01, 5.408, -5.689], [-3.81, 4.041, -3.81], [-3.81, 9.429, -3.81], [0.0, 4.041, -3.81], [-1.905, 8.082, -3.81], [-5.715, 8.082, -3.81], [-1.905, 2.694, -3.81], [-1.905, 6.735, -1.905], [-5.715, 6.735, -1.905], [-1.905, 1.347, -1.905], [-3.81, 5.388, -1.905], [-3.81, 10.776, -1.905], [0.0, 5.388, -1.905], [-3.81, 4.041, 0.0], [-3.81, 9.429, 0.0], [0.0, 4.041, 0.0], [-1.905, 8.082, 0.0], [-5.715, 8.082, 0.0], [-1.905, 2.694, 0.0], [-1.905, 6.735, 1.905], [-5.715, 6.735, 1.905], [-1.905, 1.347, 1.905], [-3.81, 5.388, 1.905], [-7.62, 5.388, 1.905], [0.0, 5.388, 1.905], [-3.81, 4.041, 3.81], [-3.81, 9.429, 3.81], [0.0, 4.041, 3.81], [-1.905, 8.082, 3.81], [-5.715, 8.082, 3.81], [-1.905, 2.694, 3.81], [-1.904, 6.745, 5.715], [-5.714, 6.737, 5.725], [-1.902, 1.343, 5.71], [-3.812, 5.394, 5.708], [-7.612, 5.375, 5.74], [-0.001, 5.391, 5.713], [0.016, 4.015, 7.593], [-3.802, 4.045, 7.614], [-3.829, 9.43, 7.663], [-1.911, 8.123, 7.61], [-1.895, 2.689, 7.613], [-5.721, 8.015, 7.702], [-3.92, 5.558, 9.376], [0.05, 5.353, 9.465], [-3.71, 10.835, 9.521], [-1.871, 6.69, 9.456], [1.931, 6.72, 9.524], [-5.746, 6.856, 9.681], [-1.856, 2.784, 11.31], [-3.823, 4.203, 11.363], [-3.525, 9.261, 11.504], [-0.14, 4.277, 11.523], [-1.956, 7.419, 11.633], [-4.822, 8.612, 13.121], [-3.053, 5.309, 13.119], [-5.547, 4.172, 13.125], [0.457, 2.546, 13.181], [-0.644, 5.92, 13.232], [1.825, 6.757, 13.286], [-4.637, 6.608, 14.224], [-3.222, 3.101, 14.281], [1.663, 4.779, 14.401], [-6.805, 5.826, 14.573], [-1.628, 7.696, 14.659], [-0.543, 4.01, 14.746], [-3.59, 8.993, 15.173], [-2.386, 5.455, 15.38], [-1.073, 1.738, 15.397], [-4.909, 4.485, 16.033], [0.134, 6.32, 16.087], [1.453, 2.652, 16.085], [-3.04, 3.14, 16.771], [-4.303, 6.722, 16.742], [2.042, 4.911, 16.803], [-2.087, 7.543, 17.082], [-7.131, 5.677, 17.067], [-0.794, 3.922, 17.11], [-3.102, 5.136, 18.104], [-4.368, 8.711, 18.106], [-1.813, 1.537, 18.11], [-2.118, 9.514, 18.413], [0.443, 2.315, 18.385], [-0.855, 5.94, 18.402], [-0.23, 8.165, 19.088], [-5.31, 6.357, 19.088], [1.038, 4.573, 19.094], [-2.775, 7.258, 19.866], [3.576, 5.459, 19.858], [-1.509, 3.671, 19.869], [-3.386, 5.022, 20.551], [-4.664, 8.611, 20.544], [1.692, 6.819, 20.554], [-5.625, 4.225, 20.837], [0.719, 2.434, 20.827], [-0.548, 6.03, 20.838], [-3.348, 3.021, 21.882], [-4.622, 6.6, 21.874], [1.73, 4.812, 21.883], [-1.77, 7.613, 22.184], [-6.862, 5.812, 22.156], [-0.504, 4.024, 22.169], [-2.389, 5.382, 22.863], [-3.654, 8.956, 22.84], [-1.12, 1.789, 22.851], [-4.937, 4.464, 23.652], [1.412, 2.659, 23.609], [0.129, 6.294, 23.635], [-3.036, 3.143, 24.314], [-4.308, 6.677, 24.301], [2.005, 4.923, 24.31], [-2.086, 7.511, 24.665], [-7.158, 5.691, 24.604], [-0.774, 3.924, 24.612], [-3.056, 5.116, 25.65], [-4.423, 8.678, 25.589], [-1.845, 1.543, 25.621], [-2.148, 9.484, 26.019], [0.436, 2.319, 25.919], [-0.848, 5.934, 25.971]]}, "structure_relaxed_in_r2scan": {"lattice_angstrom": [[3.81, 5.388, 0.0], [-7.62, 5.388, 0.0], [2.496, -0.565, 42.636]], "species": ["Rh", "Rh", "Rh", "Rh", "Rh", "Rh", "Si", "Si", "Si", "Rh", "Rh", "Rh", "Rh", "Si", "S", "Si", "Zn", "S", "Zn", "Zn", "S", "S", "Zn", "S", "S", "S", "Zn", "Zn", "Zn", "Zn", "Zn", "S", "S", "S", "S", "S", "S", "Zn", "Zn", "Zn", "S", "S", "S", "Zn", "Zn", "Zn", "S", "S", "S", "Zn", "Zn", "Zn", "S", "S", "S", "Zn", "Zn", "Zn", "S", "S", "S", "Zn", "Zn", "Zn", "S", "S", "S", "Zn", "Zn", "Zn", "S", "S", "S", "Zn", "Zn", "Zn", "S", "S", "S", "Zn", "Zn", "Zn", "Zn", "Zn", "Zn", "S", "S", "S", "Zn", "S", "S", "S", "Zn", "Si", "Si", "Rh", "Rh", "Rh", "Si", "Rh", "Rh", "Rh", "Si", "Si", "Si", "Rh", "Rh", "Rh", "Rh", "Rh", "Rh", "Si", "Si", "Si", "Rh", "Rh", "Rh", "Rh", "Rh", "Rh", "Si", "Si", "Si", "Rh", "Rh", "Rh", "Rh", "Rh", "Rh", "Si", "Si", "Si", "Rh", "Rh", "Rh", "Rh", "Rh", "Rh", "Si", "Si", "Si", "Rh", "Rh", "Rh", "Rh", "Rh", "Rh", "Si", "Si", "Si", "Rh", "Rh", "Rh", "Rh", "Rh", "Rh", "Si", "Si", "Si"], "cartesian_positions_angstrom": [[-2.744, 8.738, -15.913], [-0.169, 1.486, -15.952], [-1.5, 5.152, -15.892], [1.078, 6.002, -15.359], [-5.342, 7.906, -15.175], [-4.101, 4.219, -15.131], [0.324, 3.708, -14.702], [-6.087, 5.508, -14.632], [-0.867, 7.382, -14.57], [-1.828, 2.923, -14.2], [-3.051, 6.633, -14.049], [3.286, 4.782, -13.933], [-0.578, 5.295, -13.233], [1.679, 6.23, -13.174], [-5.169, 6.907, -13.117], [-2.977, 4.59, -13.091], [-2.012, 7.726, -11.871], [-3.705, 9.482, -11.633], [-1.812, 2.601, -11.416], [-5.635, 8.294, -11.232], [-3.874, 3.893, -11.252], [-0.014, 4.062, -11.254], [-3.756, 10.742, -9.658], [-1.923, 6.781, -9.62], [-5.702, 6.758, -9.495], [1.938, 6.684, -9.499], [-3.789, 5.434, -9.466], [-0.04, 5.448, -9.422], [-1.917, 8.09, -7.677], [-1.885, 2.689, -7.615], [-5.707, 8.1, -7.592], [-3.803, 9.449, -7.678], [-3.8, 4.029, -7.613], [-0.0, 4.05, -7.572], [-1.909, 6.756, -5.742], [-5.71, 6.732, -5.71], [-1.899, 1.341, -5.712], [-3.801, 5.386, -5.713], [-7.613, 5.375, -5.738], [-0.009, 5.408, -5.688], [-3.81, 4.041, -3.81], [-3.81, 9.429, -3.81], [0.0, 4.041, -3.81], [-1.905, 8.082, -3.81], [-5.715, 8.082, -3.81], [-1.905, 2.694, -3.81], [-1.905, 6.735, -1.905], [-5.715, 6.735, -1.905], [-1.905, 1.347, -1.905], [-3.81, 5.388, -1.905], [-3.81, 10.776, -1.905], [0.0, 5.388, -1.905], [-3.81, 4.041, 0.0], [-3.81, 9.429, 0.0], [0.0, 4.041, 0.0], [-1.905, 8.082, 0.0], [-5.715, 8.082, 0.0], [-1.905, 2.694, 0.0], [-1.905, 6.735, 1.905], [-5.715, 6.735, 1.905], [-1.905, 1.347, 1.905], [-3.81, 5.388, 1.905], [-7.62, 5.388, 1.905], [0.0, 5.388, 1.905], [-3.81, 4.041, 3.81], [-3.81, 9.429, 3.81], [0.0, 4.041, 3.81], [-1.905, 8.082, 3.81], [-5.715, 8.082, 3.81], [-1.905, 2.694, 3.81], [-1.904, 6.746, 5.716], [-5.715, 6.738, 5.721], [-1.904, 1.341, 5.706], [-3.812, 5.4, 5.701], [-7.613, 5.377, 5.733], [-0.004, 5.393, 5.708], [0.012, 4.013, 7.584], [-3.804, 4.056, 7.608], [-3.826, 9.428, 7.651], [-1.906, 8.129, 7.605], [-1.904, 2.697, 7.597], [-5.719, 8.018, 7.691], [-3.924, 5.575, 9.372], [0.048, 5.339, 9.459], [-3.711, 10.837, 9.513], [-1.862, 6.692, 9.442], [1.924, 6.716, 9.496], [-5.752, 6.866, 9.666], [-1.875, 2.794, 11.276], [-3.82, 4.221, 11.325], [-3.522, 9.284, 11.479], [-0.151, 4.264, 11.523], [-1.923, 7.426, 11.619], [-4.798, 8.614, 13.095], [-3.072, 5.254, 13.137], [-5.529, 4.145, 13.124], [0.498, 2.559, 13.198], [-0.659, 5.917, 13.257], [1.77, 6.765, 13.256], [-4.619, 6.603, 14.215], [-3.261, 3.085, 14.276], [1.677, 4.788, 14.381], [-6.793, 5.839, 14.583], [-1.646, 7.674, 14.674], [-0.533, 4.006, 14.752], [-3.599, 8.99, 15.156], [-2.388, 5.416, 15.378], [-1.108, 1.746, 15.365], [-4.914, 4.495, 16.043], [0.141, 6.314, 16.08], [1.454, 2.66, 16.054], [-3.034, 3.14, 16.753], [-4.302, 6.722, 16.735], [2.035, 4.915, 16.796], [-2.08, 7.529, 17.074], [-7.136, 5.693, 17.054], [-0.78, 3.926, 17.111], [-3.106, 5.126, 18.102], [-4.377, 8.704, 18.084], [-1.826, 1.533, 18.112], [-2.126, 9.51, 18.406], [0.433, 2.308, 18.386], [-0.862, 5.936, 18.415], [-0.236, 8.166, 19.103], [-5.315, 6.356, 19.101], [1.038, 4.563, 19.112], [-2.769, 7.259, 19.86], [3.578, 5.459, 19.854], [-1.509, 3.67, 19.872], [-3.388, 5.022, 20.551], [-4.661, 8.609, 20.537], [1.694, 6.82, 20.558], [-5.636, 4.218, 20.853], [0.717, 2.427, 20.841], [-0.548, 6.031, 20.859], [-3.349, 3.024, 21.888], [-4.625, 6.599, 21.868], [1.733, 4.812, 21.881], [-1.777, 7.608, 22.2], [-6.871, 5.809, 22.172], [-0.507, 4.026, 22.19], [-2.396, 5.38, 22.894], [-3.659, 8.949, 22.865], [-1.127, 1.796, 22.874], [-4.944, 4.468, 23.652], [1.404, 2.662, 23.607], [0.134, 6.295, 23.639], [-3.036, 3.145, 24.332], [-4.307, 6.686, 24.307], [2.0, 4.925, 24.318], [-2.063, 7.522, 24.693], [-7.161, 5.69, 24.613], [-0.766, 3.926, 24.65], [-3.062, 5.118, 25.654], [-4.437, 8.68, 25.596], [-1.856, 1.531, 25.654], [-2.172, 9.484, 26.065], [0.426, 2.309, 25.946], [-0.859, 5.929, 26.019]]}}], "notes_on_the_results": {"notes": ["the search could add or remove atoms at the chemical potentials given, as if from a reservoir, and the interface energy includes what that gained; had the two crystals been their only source, with pure elements left over, the same cells would give 1.89 J/m², or less if those elements reacted in turn", "the calculated gap is 0.2 to 0.4 eV narrower than the measured one"]}, "run_times": ["structure search with the learned potential PET-MAD, 3 runs (96 to 159 atoms): 486 to 674 s each on 16 vCPUs (AMD EPYC).", "r²SCAN relaxation in our DFT code, 2 runs (96 to 159 atoms): 63 to 156 s each on 16 vCPUs (AMD EPYC).", "r²SCAN single point in our DFT code (96 atoms): 290 s on 16 vCPUs (AMD EPYC).", "r²SCAN single point in our DFT code (159 atoms): 340 s on 16 vCPUs (Intel Xeon)."]}